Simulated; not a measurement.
{"formula": "Ni15InAl4", "space_group": "P4/mmm", "property": "magnetocrystalline anisotropy and orbital moments", "method": {"name": "r²SCAN with spin–orbit coupling, in the projected form, by second variation, summed by tetrahedra, without the spins' canting", "program": "dft", "known_error": "On 20 ferromagnetic metals in our tests, given their measured structures and orders, it had the measured easy direction for 16 and the anisotropy constant within a factor of two for 10, but another order can reverse its sign. r²SCAN has no unique form for spins that can tilt. On 60 random magnets with small cells, in the DFT code but with smearing, older PAW data and coarser k-meshes, the spin–orbit part in its multicollinear form, which we trust less, differed from the projected form's by a median of 21%, and had the other sign for 6."}, "notes": ["These values belong to the calculated collinear order, which may well not be the real one, and another order would have others.", "The anisotropy is for 0 K, and includes the dipolar energy. We haven't tested the orbital moments against measurements.", "An element's sites are numbered as they come in the structure.", "The remaining notes are on the crystal's structure and ground state.", "r²SCAN can give a metal moments that are too large, or that the real one lacks, and can choose the wrong order."], "caution": "Some of these results are doubtful; see the notes after them.", "values": {"anisotropy_constant_MJ_per_m3": 0.01, "anisotropy_energy_meV_per_magnetic_atom": 0.001, "easy_axis": "c", "direction_is_clear_of_the_k_point_error": false, "spin_magnetisation_T": 0.23, "orbital_moments_μB": {"spins along c": {"Ni1": 0.01, "Ni2": 0.021, "Ni3": 0.022, "Ni4": 0.019, "Ni5": 0.023, "Ni6": 0.022}, "spins along a": {"Ni1": 0.016, "Ni2": 0.019, "Ni3": 0.024, "Ni4": 0.023, "Ni5": 0.022, "Ni6": 0.019}}}, "structure": {"cell": {"a": 3.568, "c": 17.754}, "sites": [["Ni", "1a", 0, 0, 0], ["Ni", "2e", 0, 0.5, 0.5], ["Ni", "2g", 0, 0, 0.2064], ["Ni", "2g", 0, 0, 0.4021], ["Ni", "4i", 0, 0.5, 0.1095], ["Ni", "4i", 0, 0.5, 0.3043], ["In", "1c", 0.5, 0.5, 0], ["Al", "2h", 0.5, 0.5, 0.2065], ["Al", "2h", 0.5, 0.5, 0.4023]], "relaxed_in": "r²SCAN", "starting_structure": "a calculated one from the Alexandria database"}, "ground_state": {"method": "r²SCAN", "program": "dft", "energy_above_hull_meV_per_atom": 19, "magnetic_order": "ferromagnetic", "kind_of_order_is_decided_in_this_method": false}, "notes_on_the_results": {"notes": ["Spin–orbit coupling is added to the collinear state by second variation. In r²SCAN the spin moments within atomic spheres are Ni1 0.22, Ni2 0.36, Ni3 0.42, Ni4 0.37, Ni5 0.36, Ni6 0.37, Al1 −0.03, Al2 −0.03 μB.", "The easy axis comes out as c. Spins at right angles to it, along a, cost 0.0010 meV per magnetic atom more, so K = 0.0104 MJ/m³, to within about 0.0108 from the k-points and how they are summed. K is too near its error, so which direction is easier isn't settled.", "In meV per magnetic atom, the energy along a less that along c is made of +0.0008 from spin–orbit coupling in second variation with smearing, +0.0002 from removing the smearing and +0.0000 from the dipolar fields between the atoms (without a sample's shape). Half the change in each element's spin–orbit energy is Ni +0.0004, In +0.0003, Al +0.0000. That splits what two elements cause together equally between them, and would add up to the first part if second order were exact.", "Orbital moments are means over a site's atoms, projected on orthogonalised (Löwdin) atomic orbitals, in second variation, and positive where parallel to the atom's spin.", "The anisotropy field 2|K|/M would be 0.113 T and the hardness 0.49, but no field, magnetic hardness or energy product is given as a value, since K's sign isn't settled.", "The dipolar part is summed over the spin density of the run without spin–orbit coupling. It leaves out each atom's field on itself, taking an atom to be all the points that lie nearest to it.", "In its projected form, r²SCAN sees the spin density only along the direction that is being tested, so a tilt of the spins away from that direction has no exchange field. Symmetry lets the spins cant when they lie along some of these directions. The projected form leaves out the energy of that canting, which can exceed the whole anisotropy, and reverse its sign.", "The finest k-mesh has 2,904 points. The directions' energies are summed on it by tetrahedra, which have no smearing but converge more slowly with the k-mesh. The density, the spin and orbital moments and the elements' shares have a Gaussian smearing of 0.1 eV. The PAW data and the cutoff, of 528 eV, are the defaults of the DFT code.", "The remaining notes are on the crystal's structure and ground state.", "The magnetic order is undecided, since the lowest states are too close to rank with confidence."]}, "run_times": {"this_property": ["r²SCAN single point (20 atoms, 363 k-points, spin-polarised): 38 s on 8 vCPUs (Intel Xeon).", "NumPy and SciPy, dipolar sum over the spin density: 8 s on 8 vCPUs (Intel Xeon).", "r²SCAN single point with force-theorem magnetic anisotropy, continued from the converged state (20 atoms, 363 k-points, 2,904-point k-mesh for the non-self-consistent bands, spin-polarised): 8.3 min on 8 vCPUs (Intel Xeon).", "Together these used 73 vCPU-minutes."]}}